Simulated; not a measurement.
{"formula": "Ca6PdSb2", "space_group": "P-62m", "property": "magnetic moments under pressure", "method": {"name": "r²SCAN+rVV10, from cells of slightly less and more volume with the shape and atoms relaxed, at 0 K", "program": "dft", "known_error": "In our tests of r²SCAN on three strongly magnetic metals, the net moment's fall with pressure was within 12% of the measured one in two of them, but three times too small in YFe₂, and in 29 crystals whose d ln m/d ln V was 1 or more, another meta-GGA found no magnetic order in half, and typically differed by a factor of two in the rest."}, "notes": ["The values leave out spin–orbit coupling."], "caution": "The crystal's structure or ground state is in some doubt; see the notes after the results.", "values": {"log_moment_slope_with_log_volume": 0.63, "hydrostatic_bulk_modulus_GPa": 40.3}, "structure": {"cell": {"a": 8.281, "c": 4.499}, "sites": [["Ca", "3f", 0.4094, 0, 0], ["Ca", "3g", 0.7546, 0, 0.5], ["Pd", "1a", 0, 0, 0], ["Sb", "2d", "1/3", "2/3", 0.5]], "relaxed_in": "r²SCAN+rVV10", "starting_structure": "a calculated one from the Alexandria database"}, "ground_state": {"method": "r²SCAN+rVV10", "program": "dft", "energy_above_hull_meV_per_atom": 51, "magnetic_order": "ferromagnetic", "kind_of_order_is_decided_in_this_method": false}, "notes_on_the_results": {"notes": ["With 2% less and more volume (steps of 0.02 in ln V), and the shape and atoms relaxed, in the same magnetic order, the pressure changes by +0.84 and −0.77 GPa, which is a bulk modulus of 40.3 GPa. Each 1% of volume changes a by 0.32% and c by 0.35%.", "The integral of the spin density's size, which is 0.10 μB per atom, changes by −1.26% when squeezed and by +1.24% when stretched, so d ln m/d ln V is 0.63. The net moment changes by −0.002 and +0.001 μB per formula unit.", "The remaining notes are on the crystal's structure and ground state.", "The magnetic order is undecided, since a rougher run with opposed spins, which are slight within the atomic spheres, ended near or below parallel spins and wasn't followed up. DFT often gives a metal weak moments that the real one lacks, so this one's may not be real."]}, "run_times": {"this_property": ["r²SCAN+rVV10 relaxation in a fixed cell, 5 runs (9 atoms, 396 k-points, spin-polarised): from 26 s to 55 s (both of those: 2 steps) on 16 vCPUs, summing to 3.4 min."]}}